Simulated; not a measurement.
{"formula": "Sb8Te9", "space_group": "R-3m", "property": "phonon spectrum", "method": {"name": "harmonic phonons by finite displacements in r²SCAN+rVV10", "program": "The DFT code for the forces and phonopy 4.13 for the interpolation, with our own scripts for the force constants and sums", "known_error": "In our tests on crystals that r²SCAN makes metals without moments, the entropy at 298 K was typically 2% from the measured one and at worst 13% too low (13 crystals), the highest optical frequency at Γ, without any longitudinal shift, typically 4% and at worst 14% (14), and the zone's boundary wasn't tested."}, "notes": ["The force constants are from frozen waves at 4 distinct wavevectors, on a superlattice that is at least 8 Å across. One 10.5 Å across wasn't run, since it might have passed our limits on one calculation's memory, time or number of runs.", "The k-mesh stands for a supercell 43 Å across, and not the 48 or more that we aim at in a metal, to keep within our limits on one calculation's memory and time. The softest waves were calculated again with more k-points.", "The electrons are smeared by 0.15 eV, which weakens any anomaly that comes from the Fermi surface.", "The sums over the modes are given whether or not the crystal survives to each temperature, and leave out anharmonicity, thermal expansion and the electrons' part.", "The k-points can move a metal's low modes far: in our tests a denser mesh raised one by half in one metal, and made a large imaginary one real in another.", "An instability that the Fermi surface causes between the calculated wavevectors could be missed, as could a weak one to a uniform strain.", "The Debye temperature is that of a Debye spectrum with the same mean frequency, and can lie far from the usual one, which rests on the sound waves.", "The dispersion's lines are in the reciprocal axes of the conventional cell, and run from Γ up to the wave that doubles the primitive cell. A point with * is interpolated, which is least sure for the lowest branches, and can make a real mode imaginary. On a superlattice under 10 Å across, a low mode with * can be off by half or more, as one was in our test of HfVGe.", "Wavevectors q are in the reciprocal axes of the conventional cell.", "The values leave out spin–orbit coupling."], "caution": "Some of these results are doubtful; see the notes after them.", "values": {"has_imaginary_modes": false, "highest_frequency_cm-1": 179, "optical_frequencies_at_gamma_cm-1": [14, 14, 14, 14, 19, 21, 29, 29, 36, 45, 45, 47, 47, 47, 47, 64, 67, 68, 69, 69, 83, 83, 86, 86, 102, 102, 102, 102, 103, 103, 110, 110, 111, 111, 112, 112, 112, 116, 116, 152, 152, 153, 163, 165, 169, 170, 172, 179], "frequencies_at_zone_boundary_cm-1": {"q = (0, 0, 3/2)": [8, 8, 9, 9, 11, 11, 16, 16, 24, 29, 29, 36, 45, 45, 46, 46, 48, 48, 64, 66, 68, 70, 70, 80, 80, 87, 87, 102, 102, 102, 102, 103, 103, 110, 110, 110, 110, 112, 112, 115, 116, 116, 152, 152, 160, 160, 166, 169, 170, 172, 179], "q = (1/2, 0, 1/2)": [33, 34, 35, 47, 48, 49, 54, 54, 60, 61, 63, 63, 64, 64, 68, 68, 70, 72, 75, 77, 78, 80, 82, 83, 83, 85, 86, 97, 99, 101, 101, 102, 102, 103, 103, 103, 106, 107, 107, 109, 110, 110, 129, 130, 133, 141, 141, 153, 154, 155, 161], "q = (0, 1/2, 1)": [33, 34, 35, 47, 48, 49, 54, 54, 61, 61, 62, 63, 65, 65, 68, 69, 70, 72, 75, 77, 79, 81, 81, 83, 83, 85, 86, 97, 99, 101, 101, 102, 102, 103, 103, 103, 106, 107, 107, 109, 110, 110, 130, 130, 133, 141, 141, 153, 154, 155, 161]}, "dispersion_cm-1": {"(ζ, 0, 0)": {"ζ = 0": [0, 0, 0, 14, 14, 14, 14, 19, 21, 29, 29, 36, 45, 45, 47, 47, 47, 47, 63, 67, 68, 69, 69, 83, 83, 86, 86, 102, 102, 102, 102, 103, 103, 110, 110, 111, 111, 112, 112, 112, 116, 116, 152, 152, 153, 163, 165, 169, 170, 172, 179], "ζ = 3/4*": [29, 33, 35, 38, 43, 45, 47, 47, 49, 50, 51, 51, 52, 53, 64, 65, 66, 67, 74, 76, 77, 88, 90, 91, 92, 93, 93, 93, 94, 97, 100, 101, 101, 102, 102, 102, 105, 108, 109, 119, 121, 122, 143, 143, 145, 146, 147, 148, 149, 151, 166], "ζ = 3/2": [33, 34, 35, 47, 48, 49, 54, 54, 60, 61, 63, 63, 64, 64, 68, 68, 70, 72, 75, 77, 78, 80, 82, 83, 83, 85, 86, 97, 99, 101, 101, 102, 102, 103, 103, 103, 106, 107, 107, 109, 110, 110, 129, 130, 133, 141, 141, 153, 154, 155, 161]}, "(ζ, ζ, 0)": {"ζ = 0": [0, 0, 0, 14, 14, 14, 14, 19, 21, 29, 29, 36, 45, 45, 47, 47, 47, 47, 63, 67, 68, 69, 69, 83, 83, 86, 86, 102, 102, 102, 102, 103, 103, 110, 110, 111, 111, 112, 112, 112, 116, 116, 152, 152, 153, 163, 165, 169, 170, 172, 179], "ζ = 1/3*": [47, 47, 48, 48, 49, 49, 57, 57, 65, 65, 65, 65, 68, 69, 82, 82, 82, 84, 89, 89, 89, 90, 92, 92, 93, 93, 95, 95, 95, 95, 97, 97, 100, 100, 100, 100, 109, 109, 110, 111, 113, 113, 124, 125, 127, 127, 127, 127, 144, 146, 146], "ζ = 1/2": [33, 34, 35, 47, 48, 49, 54, 54, 60, 61, 63, 63, 64, 64, 68, 68, 70, 72, 75, 77, 78, 80, 82, 83, 83, 85, 86, 97, 99, 101, 101, 102, 102, 103, 103, 103, 106, 107, 107, 109, 110, 110, 129, 130, 133, 141, 141, 153, 154, 155, 161]}, "(0, 0, ζ)": {"ζ = 0": [0, 0, 0, 14, 14, 14, 14, 19, 21, 29, 29, 36, 45, 45, 47, 47, 47, 47, 63, 67, 68, 69, 69, 83, 83, 86, 86, 102, 102, 102, 102, 103, 103, 110, 110, 111, 111, 112, 112, 112, 116, 116, 152, 152, 153, 163, 165, 169, 170, 172, 179], "ζ = 3/4*": [5, 5, 5, 12, 12, 16, 16, 16, 23, 29, 29, 36, 45, 45, 46, 46, 47, 47, 64, 66, 68, 70, 70, 81, 81, 87, 87, 102, 102, 102, 102, 103, 103, 110, 110, 110, 110, 112, 112, 113, 116, 116, 152, 152, 155, 163, 165, 169, 170, 172, 179], "ζ = 3/2": [8, 8, 9, 9, 11, 11, 16, 16, 24, 29, 29, 36, 45, 45, 46, 46, 48, 48, 64, 66, 68, 70, 70, 80, 80, 87, 87, 102, 102, 102, 102, 103, 103, 110, 110, 110, 110, 112, 112, 115, 116, 116, 152, 152, 160, 160, 166, 169, 170, 172, 179]}}, "density_of_states": {"bin_width_cm-1": 10, "percent_of_modes": [0, 0, 1, 5, 8, 8, 10, 6, 8, 16, 13, 5, 3, 3, 7, 4, 1, 0]}, "mean_frequency_cm-1": 90, "mean_frequency_by_element_cm-1": {"Sb": 91, "Te": 89}, "debye_temperature_of_the_mean_frequency_K": 173, "widest_gap_cm-1": 0, "zero_point_energy_meV_per_atom": 16.8, "vibrational_free_energy_meV_per_atom": {"50 K": 15, "100 K": 7, "200 K": -26, "298 K": -70, "600 K": -250, "1000 K": -550}, "vibrational_entropy_J_per_K_mol_atoms": {"50 K": 9.6, "100 K": 22.4, "200 K": 38.3, "298 K": 48.0, "600 K": 65.3, "1000 K": 78.0}, "isochoric_heat_capacity_J_per_K_mol_atoms": {"50 K": 14.8, "100 K": 21.4, "200 K": 24.0, "298 K": 24.5, "600 K": 24.8, "1000 K": 24.9}, "isochoric_specific_heat_at_298_K_J_per_g_K": 0.196, "mean_on_site_force_constant_N_per_m": {"Sb": 72, "Te": 65}, "rms_displacement_along_one_axis_at_298_K_Å": {"Sb": 0.125, "Te": 0.107}, "rms_displacement_along_one_axis_at_0_K_Å": {"Sb": 0.044, "Te": 0.041}, "rms_displacement_by_axis_at_298_K_Å": {"Sb": {"c": 0.149, "perpendicular to c": 0.111}, "Te": {"c": 0.119, "perpendicular to c": 0.101}}}, "structure": {"cell": {"a": 4.293, "c": 103.94}, "sites": [["Sb", "6c", 0, 0, 0.1179], ["Sb", "6c", 0, 0, 0.174], ["Sb", "6c", 0, 0, 0.3523], ["Sb", "6c", 0, 0, 0.4133], ["Te", "3a", 0, 0, 0], ["Te", "6c", 0, 0, 0.0637], ["Te", "6c", 0, 0, 0.2343], ["Te", "6c", 0, 0, 0.2981], ["Te", "6c", 0, 0, 0.4676]], "relaxed_in": "r²SCAN+rVV10", "starting_structure": "a measured one from the Crystallography Open Database"}, "ground_state": {"method": "r²SCAN+rVV10", "program": "dft", "energy_above_hull_meV_per_atom": 3, "magnetic_order": "none"}, "notes_on_the_results": {"notes": ["The zone's boundary is listed only where a wave doubles the cell. The softest mode there has 52% of its kinetic energy on Sb and 48% on Te, and moves the atoms mostly perpendicular to c.", "The spectrum has no gap wider than 6 cm⁻¹.", "The displacements are rough, since they rest on long waves that slide layers, chains or molecules past one another.", "It's calculated as a metal, without LO–TO splitting, so if the real crystal has a gap, the top of each band of modes may be too low.", "The remaining notes are on the crystal's structure and ground state.", "The ground state's bands, in r²SCAN+rVV10, touch or overlap only slightly, and that functional can close a real gap."]}, "run_times": {"this_property": ["r²SCAN+rVV10 single point, 74 runs: from 17 s (17 atoms, 200 k-points) to 5.6 min (34 atoms, 196 k-points) on 16 vCPUs (AMD EPYC), summing to 3.0 h.", "phonopy, phonon spectrum and thermal properties from given force constants (17 atoms): 2 s on 4 vCPUs (AMD EPYC).", "phonopy, phonon density of states from given force constants (17 atoms): 2 s on 4 vCPUs (AMD EPYC).", "phonopy, phonon dispersion from given force constants (17 atoms): 1 s on 4 vCPUs (AMD EPYC).", "Together these used 47 vCPU-hours."]}}